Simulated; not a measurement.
{"formula": "SrCuZn3", "space_group": "Cmcm", "property": "orbital make-up of the electronic states", "method": {"name": "r²SCAN, with Löwdin's projections of the states", "program": "our DFT code", "known_error": "In our tests on 61 crystals, our DFT code and VASP agreed within 0.05 eV on a centre and 1 point on a share nine times in ten, but another choice of orbitals often changes a share by 10 to 60% of itself, and typically moves a centre by 0.1 eV, or by 0.3 for an early metal's d and 0.7 for a metal's p."}, "notes": ["Our DFT code projects the states on free atoms' orbitals, made orthogonal by Löwdin's method, and our own script averages over energy, so counts and shares are approximate.", "A shell's centre is the mean energy of the middle 80% of its filled states, over all its element's atoms, and its marks are the means around their 10% and 90% points. Its count includes its share of the bonds, so a formally empty shell has one too.", "In our tests against measurement (in arXiv:1505.05245 and arXiv:2007.11150), r²SCAN put the d states of Zn and Cd 1.6 to 3.2 eV too high.", "Energies are from the Fermi level, and states are counted down to −12 eV, or −17 for Zn 3d. A shell may have gaps between its marks, so its centre is a mean and needn't be a level. Weight in a distant band can pull a mark far out, and the centre too.", "Densities of states are of both spins, and are converged to about 5%, except beside narrow peaks and in dips. Those at the Fermi level are averaged over about 0.1 eV, so beside a steep edge they take in its tail.", "The empty d shell of Sr is projected on for the shares, and not for the counts.", "The d shell of Sr is wide enough to take in part of the neighbours' states, so its weight at the Fermi level can be too high."], "caution": "Some of these results are doubtful; see the notes after them.", "values": {"filled_shells": {"Cu 3d": {"electrons_per_atom": 9.8, "centre_eV": -3.1, "lower_mark_eV": -3.6, "upper_mark_eV": -2.6}, "Zn 3d": {"electrons_per_atom": 10.0, "centre_eV": -7.44, "lower_mark_eV": -7.8, "upper_mark_eV": -7.0}}, "states_at_the_fermi_level_per_eV_per_atom": 0.52, "mean_states_per_eV_per_atom_in_ranges_from_the_fermi_level": {"−1.5 to 0 eV": 0.38, "−0.3 to 0 eV": 0.45, "0 to 0.3 eV": 0.56, "0 to 1.5 eV": 0.43}, "shares_at_the_fermi_level_percent": {"Sr 4d": 36, "Cu 3d": 3, "Zn 3d": 1, "the rest": 60}, "states_at_the_fermi_level_per_eV_per_atom_of_its_element": {"Sr 4d": 0.94, "Cu 3d": 0.074, "Zn 3d": 0.007}}, "structure": {"cell": {"a": 6.264, "b": 10.051, "c": 6.165}, "sites": [["Sr", "4c", 0, 0.2377, 0.25], ["Cu", "4c", 0, 0.6402, 0.25], ["Zn", "4c", 0, 0.8865, 0.25], ["Zn", "8e", 0.2834, 0, 0]], "relaxed_in": "r²SCAN", "starting_structure": "a calculated one from the Alexandria database"}, "ground_state": {"method": "r²SCAN", "program": "our DFT code", "energy_above_hull_meV_per_atom": 43, "magnetic_order": "none"}, "notes_on_the_results": {"notes": ["Within 1.5 eV of the Fermi level the density of states, per eV and atom and averaged over about 0.1 eV, is highest (0.58) at +0.20 eV. Within 1.5 eV of the Fermi level it is lowest (0.27) at the lower end of that range.", "The rest of the states lies in shells that aren't named, such as most elements' outer s, or in no orbital, as between the atoms. At the Fermi level it is so large that the named shells are a poor description. Most metals' empty p shells aren't projected on, so their neighbours' counts and shares take in part of that weight."]}, "run_times": {"this_property": ["Our DFT code, r²SCAN single point with density of states, 2 runs (10 atoms, 294 k-points, 1,859-point k-mesh for the density of states): 23 to 33 s each on 16 vCPUs (AMD EPYC).", "Of these, the runs added for the analysis of the shells (methods run: r²SCAN) used 6.1 vCPU-minutes.", "Of these, the runs added for the analysis of the Fermi level (methods run: r²SCAN) used 8.8 vCPU-minutes.", "A calculation may also rest on runs that weren't added for it."]}}